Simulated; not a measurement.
{"formula": "Ca2NiCoSi4O12", "space_group": "C2", "property": "phonon spectrum", "method": {"name": "harmonic phonons by finite displacements in r²SCAN+U", "program": "The DFT code for the forces and phonopy 4.13 for the interpolation, with our own scripts for the force constants and sums", "known_error": "In our tests of r²SCAN on magnetic insulators, mostly with a U, the highest optical frequency at Γ, without any longitudinal shift, was typically 1% from the measured one and at worst 35% (17 crystals), and the entropy, which lacks the spins' part, up to 22% too low (4)."}, "notes": ["The force constants are from frozen waves at 8 distinct wavevectors, on a superlattice that is at least 10 Å across.", "Its magnetic state has less symmetry than its space group, as has any distortion that comes with it, which can split modes, and where it makes two kinds of one named point, the softer is listed.", "The LO–TO splitting is from Born charges and ε∞ found by perturbation theory with PBEsol+U, on the crystal as relaxed in PBEsol+U, with a U of 3.32 eV on Co and 6.2 eV on Ni, so the longitudinal modes and the highest frequency are less sure than the rest.", "The optical frequencies at Γ are without the shift of the longitudinal modes.", "The sums over the modes are given whether or not the crystal survives to each temperature, and leave out anharmonicity, thermal expansion and the spins' part.", "An instability between the calculated wavevectors could be missed, as could a weak one to a uniform strain.", "The Debye temperature is that of a Debye spectrum with the same mean frequency, and can lie far from the usual one, which rests on the sound waves.", "The dispersion's lines are in the reciprocal axes of the conventional cell, and run from Γ up to the wave that doubles the primitive cell. A point with * is interpolated, which is least sure for the lowest branches, and can make a real mode imaginary. At ζ = 0 the longitudinal modes have their shift for that direction. The moments make some equivalent directions unlike. Each line is only one of those, and its indices don't say which.", "Wavevectors q are in the reciprocal axes of the conventional cell.", "The remaining notes are on the crystal's structure and ground state.", "In our tests on oxides, the gap in r²SCAN with a U missed measured ones by 0.5 eV on average, and was about as often too wide as too narrow.", "r²SCAN+U can choose the wrong magnetic order, or give one to a crystal that really has none."], "caution": "Some of these results are doubtful; see the notes after them.", "structure": {"cell": {"a": 9.801, "b": 8.915, "c": 5.249, "beta": 105.81}, "sites": [["Ca", "2a", 0, 0, 0], ["Ca", "2b", 0, 0.4039, 0.5], ["Ni", "2a", 0, 0.6106, 0], ["Co", "2b", 0, 0.7936, 0.5], ["Si", "4c", 0.2131, 0.1092, 0.521], ["Si", "4c", 0.2124, 0.295, 0.0194], ["O", "4c", 0.1167, 0.6134, 0.3915], ["O", "4c", 0.1174, 0.7893, 0.8982], ["O", "4c", 0.1386, 0.4524, 0.9284], ["O", "4c", 0.1398, 0.952, 0.4283], ["O", "4c", 0.1482, 0.1832, 0.755], ["O", "4c", 0.1498, 0.2208, 0.2561]], "relaxed_in": "r²SCAN+U (U = 2.4 eV on Ni and 2.3 eV on Co)", "starting_structure": "a calculated one from the Materials Project"}, "values": {"has_imaginary_modes": false, "highest_frequency_cm-1": 1143, "optical_frequencies_at_gamma_cm-1": [110, 125, 133, 157, 159, 169, 170, 180, 191, 197, 218, 231, 238, 239, 253, 270, 278, 281, 296, 304, 307, 315, 322, 344, 349, 354, 365, 382, 382, 406, 412, 437, 442, 458, 493, 496, 498, 504, 508, 520, 546, 622, 661, 679, 711, 869, 871, 899, 900, 952, 965, 975, 1010, 1022, 1027, 1036, 1048], "highest_longitudinal_frequency_at_gamma_cm-1": 1119, "frequencies_at_zone_boundary_cm-1": {"q = (1/2, 1/2, 0)": [79, 92, 105, 110, 138, 146, 149, 160, 161, 175, 182, 191, 206, 217, 228, 232, 248, 253, 266, 274, 283, 295, 299, 309, 320, 337, 343, 346, 361, 367, 375, 387, 404, 409, 439, 455, 467, 472, 497, 501, 508, 521, 536, 546, 632, 660, 690, 705, 869, 871, 904, 907, 967, 977, 978, 1004, 1019, 1024, 1045, 1127], "q = (1/2, 1/2, 1/2)": [94, 115, 132, 136, 155, 155, 160, 177, 178, 193, 197, 205, 218, 223, 230, 240, 255, 262, 270, 282, 290, 301, 306, 311, 322, 324, 332, 336, 360, 365, 374, 378, 420, 422, 424, 429, 451, 464, 465, 472, 540, 544, 547, 557, 645, 647, 671, 676, 903, 913, 924, 931, 961, 963, 979, 983, 1022, 1027, 1046, 1069], "q = (0, 0, 1/2)": [98, 100, 117, 118, 136, 140, 150, 151, 197, 198, 202, 204, 222, 223, 233, 235, 268, 269, 276, 278, 300, 300, 309, 311, 321, 322, 328, 331, 356, 359, 387, 392, 409, 411, 426, 430, 439, 443, 492, 492, 531, 535, 566, 567, 649, 652, 669, 671, 907, 907, 938, 939, 949, 952, 986, 988, 1029, 1032, 1045, 1049], "q = (1, 0, 0)": [99, 112, 123, 126, 133, 142, 142, 171, 175, 186, 192, 198, 199, 214, 230, 235, 238, 247, 267, 275, 279, 283, 297, 317, 327, 336, 340, 356, 356, 371, 374, 382, 390, 414, 437, 445, 460, 479, 495, 505, 507, 510, 514, 566, 639, 664, 695, 697, 869, 871, 908, 915, 954, 963, 987, 1009, 1012, 1016, 1040, 1143], "q = (1, 0, 1/2)": [133, 137, 141, 145, 163, 166, 172, 173, 180, 182, 193, 194, 217, 218, 233, 236, 265, 269, 276, 278, 285, 288, 309, 312, 322, 324, 329, 330, 346, 350, 390, 394, 419, 420, 431, 432, 443, 444, 476, 478, 539, 540, 551, 553, 629, 630, 683, 684, 907, 913, 921, 923, 958, 960, 986, 988, 1015, 1016, 1069, 1070]}, "dispersion_cm-1": {"(ζ, 0, 0)": {"ζ = 0": [0, 0, 0, 110, 133, 140, 157, 159, 169, 170, 180, 191, 197, 218, 231, 238, 239, 260, 278, 279, 282, 297, 307, 315, 322, 340, 344, 350, 365, 378, 382, 383, 406, 412, 437, 445, 458, 493, 496, 498, 504, 508, 520, 546, 637, 661, 679, 711, 869, 871, 899, 900, 965, 975, 987, 1010, 1022, 1027, 1048, 1118], "ζ = 1/2*": [69, 74, 121, 126, 127, 139, 142, 157, 168, 181, 187, 191, 204, 210, 223, 237, 244, 260, 262, 271, 285, 292, 300, 316, 329, 340, 345, 352, 367, 373, 381, 386, 394, 411, 428, 450, 462, 485, 496, 499, 502, 514, 517, 556, 642, 659, 684, 707, 869, 871, 903, 907, 964, 977, 980, 1003, 1017, 1019, 1047, 1132], "ζ = 1": [99, 112, 123, 126, 133, 142, 142, 171, 175, 186, 192, 198, 199, 214, 230, 235, 238, 247, 267, 275, 279, 283, 297, 317, 327, 336, 340, 356, 356, 371, 374, 382, 390, 414, 437, 445, 460, 479, 495, 505, 507, 510, 514, 566, 639, 664, 695, 697, 869, 871, 908, 915, 954, 963, 987, 1009, 1012, 1016, 1040, 1143]}, "(0, ζ, 0)": {"ζ = 0": [0, 0, 0, 110, 125, 133, 157, 159, 169, 170, 184, 192, 197, 231, 238, 239, 243, 253, 270, 278, 292, 296, 304, 308, 315, 322, 344, 349, 354, 367, 382, 382, 406, 417, 437, 442, 475, 493, 498, 504, 508, 520, 546, 547, 622, 661, 683, 711, 869, 871, 899, 913, 952, 975, 986, 1010, 1022, 1027, 1036, 1115], "ζ = 1/2*": [71, 83, 120, 122, 128, 140, 145, 153, 160, 163, 182, 192, 203, 217, 239, 241, 250, 260, 261, 266, 292, 293, 300, 307, 327, 331, 337, 340, 349, 368, 377, 387, 398, 418, 438, 460, 461, 474, 499, 505, 506, 520, 526, 558, 631, 664, 691, 704, 869, 871, 903, 914, 951, 972, 985, 1011, 1021, 1027, 1032, 1128], "ζ = 1": [99, 112, 123, 126, 133, 142, 142, 171, 175, 186, 192, 198, 199, 214, 230, 235, 238, 247, 267, 275, 279, 283, 297, 317, 327, 336, 340, 356, 356, 371, 374, 382, 390, 414, 437, 445, 460, 479, 495, 505, 507, 510, 514, 566, 639, 664, 695, 697, 869, 871, 908, 915, 954, 963, 987, 1009, 1012, 1016, 1040, 1143]}, "(0, 0, ζ)": {"ζ = 0": [0, 0, 0, 110, 126, 133, 157, 160, 169, 170, 180, 191, 197, 218, 231, 238, 239, 254, 270, 278, 281, 296, 307, 315, 316, 322, 344, 350, 361, 365, 382, 382, 407, 412, 437, 458, 489, 496, 498, 504, 508, 520, 546, 559, 622, 661, 679, 711, 871, 899, 900, 942, 962, 965, 975, 1010, 1022, 1027, 1048, 1063], "ζ = 1/4*": [62, 67, 111, 119, 125, 152, 163, 167, 172, 186, 194, 201, 207, 208, 221, 240, 249, 253, 272, 275, 291, 296, 304, 307, 317, 321, 338, 350, 361, 366, 374, 391, 408, 416, 422, 452, 457, 481, 499, 505, 518, 532, 535, 569, 626, 658, 675, 699, 887, 903, 917, 942, 957, 967, 971, 1002, 1023, 1032, 1042, 1059], "ζ = 1/2": [98, 100, 117, 118, 136, 140, 150, 151, 197, 198, 202, 204, 222, 223, 233, 235, 268, 269, 276, 278, 300, 300, 309, 311, 321, 322, 328, 331, 356, 359, 387, 392, 409, 411, 426, 430, 439, 443, 492, 492, 531, 535, 566, 567, 649, 652, 669, 671, 907, 907, 938, 939, 949, 952, 986, 988, 1029, 1032, 1045, 1049]}}, "density_of_states": {"bin_width_cm-1": 100, "percent_of_modes": [2, 17, 19, 16, 12, 8, 6, 1, 2, 10, 7, 1]}, "mean_frequency_cm-1": 465, "mean_frequency_by_element_cm-1": {"Ca": 213, "Ni": 222, "Co": 215, "Si": 585, "O": 507}, "debye_temperature_of_the_mean_frequency_K": 891, "widest_gap_cm-1": 158, "branch_groups": [{"branches": 44, "range_cm-1": [0, 574], "kinetic_energy_percent": {"O": 58, "Si": 14, "Ca": 14}}, {"branches": 4, "range_cm-1": [616, 711], "kinetic_energy_percent": {"Si": 52, "O": 47}}, {"branches": 12, "range_cm-1": [869, 1143], "kinetic_energy_percent": {"O": 70, "Si": 30}}], "zero_point_energy_meV_per_atom": 86.4, "vibrational_free_energy_meV_per_atom": {"50 K": 86, "100 K": 85, "200 K": 79, "298 K": 66, "600 K": -5, "1000 K": -152}, "vibrational_entropy_J_per_K_mol_atoms": {"50 K": 0.6, "100 K": 3.0, "200 K": 9.5, "298 K": 15.4, "600 K": 29.1, "1000 K": 40.8}, "isochoric_heat_capacity_J_per_K_mol_atoms": {"50 K": 1.6, "100 K": 6.0, "200 K": 12.8, "298 K": 16.8, "600 K": 21.9, "1000 K": 23.7}, "isochoric_specific_heat_at_298_K_J_per_g_K": 0.669, "mean_on_site_force_constant_N_per_m": {"Ca": 130, "Ni": 197, "Co": 188, "Si": 727, "O": 319}, "rms_displacement_along_one_axis_at_298_K_Å": {"Ca": 0.085, "Ni": 0.067, "Co": 0.069, "Si": 0.062, "O": 0.079}, "rms_displacement_along_one_axis_at_0_K_Å": {"Ca": 0.049, "Ni": 0.039, "Co": 0.04, "Si": 0.04, "O": 0.055}, "rms_displacement_by_axis_at_298_K_Å": {"Ca": {"a": 0.101, "b": 0.076, "c": 0.084}, "Ni": {"a": 0.068, "b": 0.069, "c": 0.065}, "Co": {"a": 0.069, "b": 0.072, "c": 0.067}, "Si": {"a": 0.06, "b": 0.065, "c": 0.06}, "O": {"a": 0.079, "b": 0.082, "c": 0.077}}}, "ground_state": {"method": "r²SCAN+U", "program": "dft", "energy_above_hull_meV_per_atom": 0, "magnetic_order": "antiferromagnetic"}, "notes_on_the_results": {"notes": ["The zone's boundary is listed only where a wave doubles the cell. The softest mode there has 29% of its kinetic energy on Ca, 27% on O, 17% on Si, 14% on Co and 12% on Ni. Ca moves furthest.", "The forces are those of its calculated antiferromagnetic order at 0 K.", "Its d or f orbitals are ordered, and how its modes split depends on which of their states the search found."]}, "run_times": {"this_property": ["r²SCAN+U single point, 541 runs (spin-polarised): from 18 s (40 atoms, 32 k-points) to 4.3 min (80 atoms, 16 k-points) on 16 vCPUs (AMD EPYC), summing to 8.2 h.", "PBEsol+U single point, 2 runs (40 atoms, 24 k-points, spin-polarised): 16 to 28 s each on 16 vCPUs (AMD EPYC).", "PBEsol+U search for the lowest filling of the orbitals (40 atoms, 6 k-points, spin-polarised, light settings): 2.1 min on 4 vCPUs (AMD EPYC).", "PBEsol+U relaxation, 2 runs (40 atoms, spin-polarised): 47 s (24 k-points, 7 steps) and 52 s (84 k-points, 2 steps) on 16 vCPUs (AMD EPYC).", "PBEsol+U single point with band energies, 2 runs (40 atoms, 84 k-points, spin-polarised): 65 s (bands at 28 k-points) and 1.7 min (bands at 68 k-points) on 16 vCPUs (AMD EPYC).", "PBEsol+U DFPT permittivity and Born charges with their ground state (40 atoms, 24 k-points, 48-point k-mesh for the field's response in a reduced basis, spin-polarised): 8.2 min on 16 vCPUs (AMD EPYC).", "phonopy, phonon spectrum and thermal properties from given force constants (20 atoms): 11 s on 4 vCPUs (AMD EPYC).", "phonopy, phonon density of states from given force constants (20 atoms): 6 s on 4 vCPUs (AMD EPYC).", "phonopy, phonon dispersion from given force constants (20 atoms): 3 s on 4 vCPUs (AMD EPYC).", "Together these used 135 vCPU-hours."]}}